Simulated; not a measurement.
{"material": "amorphous Zr₇₅Ni₂₅", "nominal_atomic_percent": {"Ni": 25.0, "Zr": 75.0}, "how_its_cells_were_made": "The learned potential PET-MAD-S 1.6 cooled 6 melts of about 100 atoms (starting temperature 1800 to 2100 K) at 14 to 16 K/ps, with its pressure corrected to DFT's, to 45% of their starting temperature, and then to 300 K in a few ps. VASP, in r²SCAN at one k-point, without spin, then relaxed each glass's atoms and volume at 0 K. So fast a quench leaves more disorder than a real glass has, and the composition may really crystallise or unmix.", "cell": "Number 4 of 6. One cell's values scatter about the glass's.", "atoms_in_the_cell": {"Ni": 25, "Zr": 75}, "structure": {"method": "A learned potential's quench, relaxed in r²SCAN by VASP.", "cubic_cell_side_angstrom": 12.562, "positions_angstrom": {"Ni": [[9.32, 10.88, 12.49], [10.28, 3.74, 12.44], [1.44, 11.43, 3.01], [6.72, 12.22, 3.92], [3.65, 12.06, 10.39], [6.34, 9.12, 6.54], [12.42, 3.05, 9.14], [5.85, 0.0, 11.47], [10.08, 11.37, 8.44], [6.97, 10.13, 11.72], [9.71, 4.8, 3.26], [5.4, 3.61, 5.23], [7.47, 3.64, 3.85], [0.15, 11.75, 8.66], [8.39, 7.54, 5.62], [10.24, 9.92, 4.86], [7.54, 11.47, 7.82], [7.03, 6.36, 0.6], [12.5, 2.88, 4.73], [10.86, 7.39, 10.97], [1.26, 9.14, 7.15], [0.17, 7.53, 1.95], [10.04, 5.62, 5.61], [8.6, 1.17, 8.35], [11.91, 10.15, 2.76]], "Zr": [[6.88, 11.5, 1.39], [3.67, 9.35, 4.4], [4.28, 11.45, 2.71], [7.44, 2.49, 10.87], [4.15, 2.29, 10.73], [10.4, 2.04, 10.58], [8.26, 8.67, 0.92], [0.96, 6.63, 8.74], [8.07, 3.86, 1.19], [10.2, 6.24, 0.79], [4.43, 10.38, 12.19], [6.12, 3.95, 8.72], [11.35, 9.3, 0.28], [2.85, 0.39, 0.4], [12.24, 12.21, 1.16], [7.54, 5.08, 5.96], [1.96, 4.49, 11.11], [5.3, 4.73, 2.74], [12.1, 4.45, 6.89], [5.54, 4.6, 11.95], [5.34, 8.3, 1.97], [8.94, 12.15, 5.72], [11.1, 1.15, 7.66], [5.48, 11.58, 6.06], [7.77, 6.47, 3.08], [3.56, 6.63, 0.25], [11.58, 0.25, 4.13], [8.35, 5.51, 10.81], [3.93, 6.16, 9.61], [2.75, 11.44, 8.05], [2.83, 8.99, 9.92], [5.42, 7.08, 4.89], [0.85, 7.46, 11.65], [8.99, 9.41, 7.2], [2.55, 3.88, 4.71], [1.09, 1.42, 6.5], [4.03, 1.85, 6.99], [4.35, 5.2, 6.81], [3.12, 3.55, 1.3], [6.79, 7.08, 8.23], [7.1, 1.92, 6.33], [8.35, 1.39, 3.26], [11.19, 11.79, 10.79], [5.76, 1.77, 0.83], [0.44, 5.11, 1.04], [0.75, 8.9, 4.33], [2.22, 3.76, 8.28], [3.86, 8.52, 7.27], [1.87, 6.6, 5.94], [0.35, 2.22, 12.4], [7.29, 9.57, 4.07], [9.24, 3.68, 8.26], [8.19, 12.02, 10.35], [10.39, 7.9, 3.35], [1.46, 1.67, 2.87], [11.48, 7.63, 6.25], [2.61, 6.66, 2.97], [5.72, 0.5, 8.88], [9.56, 11.13, 2.6], [12.33, 5.48, 3.98], [4.79, 1.64, 3.8], [1.42, 1.1, 9.77], [5.8, 10.04, 9.19], [9.82, 6.66, 8.29], [2.52, 12.06, 5.1], [1.24, 10.87, 11.32], [11.51, 5.01, 10.53], [1.96, 9.48, 1.43], [11.04, 2.83, 2.28], [12.06, 10.92, 6.39], [9.21, 0.9, 0.46], [11.88, 9.19, 9.17], [8.84, 8.83, 10.31], [5.95, 7.77, 11.26], [9.92, 2.91, 5.3]]}}, "density": {"method": "The volume that VASP's r²SCAN gave after the learned potential's quench.", "known_error": "Against 31 measured amorphous metals it was 3% high on average, and its root-mean-square error in a change was 9%.", "g_per_cm3": 6.96}, "resistivity": {"method": "Calculated by the Kubo–Greenwood formula, in r²SCAN without spin, by our plane-wave PAW DFT code, at 500 eV on a shifted 3×3×3 mesh. The formula's delta function is broadened to a half-width of 0.1 eV at 1/e of its height. The conductivity is averaged over the axes. The structure is VASP's relaxed one, with no thermal motion, so the temperature enters only by the Fermi function. Spin–orbit coupling, localisation beyond the cell, and a real sample's impurities, voids and surfaces are left out.", "known_error": "It narrowly missed our bar on 93 measured amorphous metals with under 40% of Mn, Fe and Co. It was about 10% low on average, and the root-mean-square error of the logarithm was 26% (32% among films), against 53% for one constant. By a split made afterwards, the 71 that are based on transition metals give 21% against 28%, with 83% of clearly different pairs in the right order, where our bar is 85%. All ten that measure over 300 µΩ cm came out at 0.4 to 0.7 of that. Only one of the 93 held nitrogen, and none was a boride or phosphide of an early transition metal.", "at_300_k_microohm_cm": 155.0, "at_other_broadenings_microohm_cm": {"0.05 eV": 154.0, "0.2 eV": 153.0, "0.4 eV": 145.0}, "notes_on_the_results": {"cautions": ["Among the checked alloys that were calculated at 100 to 200 µΩ cm, one constant did as well as this method (22%), so a small difference from another such alloy may not be real."]}}, "density_of_states": {"method": "Our sums over the same levels, in r²SCAN without spin, by our plane-wave PAW DFT code, each broadened by exp(−x²/s²) with s = 0.15 eV, and counting both spins.", "known_error": "It wasn't checked against measurements. A measured Sommerfeld coefficient is larger than the bare one, by the electrons' coupling to vibrations and spins.", "at_the_fermi_level_per_ev_and_atom": 1.1}, "run_times": ["r²SCAN ground state and Kubo–Greenwood sums in our DFT code (100 atoms): 368 s on 16 vCPUs (AMD EPYC)."]}